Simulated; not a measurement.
{"formula": "BaYCr2O8", "space_group": "C2", "property": "refractive index and optical absorption", "method": {"name": "r²SCAN+U by independent particles, moved to HSE06's gap, without excitons, local fields, phonons or spin–orbit coupling", "program": "dft", "known_error": "We have no test on magnets, and in our tests on 54 other crystals with direct gaps over 1.2 eV, it missed the refractive index measured below the gap by 3% on average."}, "notes": ["HSE06 can hold up moments and open a false gap in a compound that is really a metal, as many with one d electron or a mixed valence are.", "The onsets share the error of HSE06's gap. In our tests on 44 magnetic insulators of 3d metals, HSE06 missed the measured gap, mostly an edge of absorption, by 0.7 eV on average, and was usually too wide.", "The remaining notes are on the crystal's structure and ground state.", "r²SCAN+U can choose the wrong magnetic order, or give one to a crystal that really has none.", "With a U, an order of the d orbitals can distort a crystal far more than it really does."], "caution": "Some of these results are doubtful; see the notes after them.", "structure": {"cell": {"a": 17.82, "b": 5.642, "c": 9.703, "beta": 122.14}, "sites": [["Ba", "2a", 0, 0, 0], ["Ba", "2b", 0, 0.3809, 0.5], ["Y", "4c", 0.2459, 0.4455, 0.7592], ["Cr", "4c", 0.1118, 0.9321, 0.7808], ["Cr", "4c", 0.12, 0.4662, 0.2852], ["O", "4c", 0.0052, 0.9899, 0.6834], ["O", "4c", 0.0136, 0.4422, 0.1753], ["O", "4c", 0.138, 0.6682, 0.7336], ["O", "4c", 0.148, 0.7263, 0.2478], ["O", "4c", 0.1503, 0.94, 0.9844], ["O", "4c", 0.1531, 0.4491, 0.479], ["O", "4c", 0.1577, 0.1574, 0.7312], ["O", "4c", 0.1628, 0.2468, 0.236]], "relaxed_in": "r²SCAN+U (U = 1 eV on Cr)", "starting_structure": "a calculated one from the Alexandria database"}, "values": {"refractive_index_at_long_wavelengths": 2.04, "electronic_permittivity": 4.17, "refractive_index_at_589_nm": 1.08, "refractive_index_at_589_nm_by_polarisation": {"at 10° from c": 0.83, "along b": 1.23, "nearly perpendicular to the bc plane": 1.57}, "birefringence_at_long_wavelengths": 0.071, "birefringence_at_589_nm": 0.745, "abbe_number": null, "onset_of_direct_absorption_at_1_per_μm_eV": 1.79, "onset_above_band_gap_eV": 0.04, "onset_of_direct_absorption_at_10_per_μm_eV": 1.83, "direct_absorption_at_589_nm_per_μm": 13, "efficiency_of_an_ideal_solar_cell_0.5_μm_thick_by_direct_absorption_percent": 17.2}, "ground_state": {"method": "r²SCAN+U", "program": "dft", "energy_above_hull_meV_per_atom": 87, "magnetic_order": "antiferromagnetic", "kind_of_order_is_decided_in_this_method": false}, "notes_on_the_results": {"notes": ["Every transition is moved up by 1.41 eV, which makes the least direct gap 1.79 eV, as in HSE06. The band gap in HSE06 is 1.75 eV, and without phonons nothing is absorbed between the two.", "The transition across r²SCAN+U's least direct gap is weak: its Kane energy 2|p|²/m is 0.01 eV, as a mean over polarisations. No transition at that point up to 3.0 eV higher has a mean Kane energy of 1 eV. But absorption is strong just above that gap, so the transition across the least direct gap doesn't describe the edge.", "The polarisations' onsets lie close together: their spread, from where one reaches 1 per μm to where all do, is 0.01 eV.", "Up to 9 eV, the mean ε₂, smoothed by 0.1 eV, has 5 peaks, of which the lowest in energy and the most prominent are 4.9 at 1.9 eV, 3.6 at 5.1 eV, 4.7 at 6.7 eV and 4.3 at 8.6 eV.", "Light of 589 nm lies above the direct gap, so the index there is the real part of a complex one, which we haven't tested and which can change fast with the wavelength. The mean index doesn't rise from 656 nm to 486, where it is 2.85 and 1.77, so it has no Abbe number.", "Sunlight (AM1.5G) offers 21.1 mA/cm² above the band gap of 1.75 eV, of which a film 500 nm thick on a mirror, with no reflection at its front, absorbs 13.0. With only the radiative loss of a perfect absorber with that gap, a film's efficiency would be 17.2%. That is as uncertain as the absorption near the edge.", "The shift exceeds the gap that it corrects, so the strength of the absorption near the edge is uncertain. Where that absorption is strong, the index is uncertain too, even at long wavelengths. In a magnet one shift for all transitions is crude, and those within an ion's own shell, which colour many such crystals, are missing.", "The remaining notes are on the crystal's structure and ground state.", "The crystal's relaxation began in space group P-3m1 with 12 atoms in the primitive cell, and didn't keep that symmetry.", "Against the structure on which the magnetic orders were first compared, the lowest one's relaxation shifts atoms by up to 0.41 Å.", "In our tests on oxides of tetravalent or pentavalent Cr, so narrow a gap in r²SCAN with a U was typically a quarter of HSE06's. So it may be several times too narrow, though the only one that we could set against measurement was too wide."]}, "run_times": {"this_property": ["HSE06 single point with band energies (48 atoms, 15 k-points, bands at 7 k-points, spin-polarised): 3.1 min on 32 vCPUs (AMD EPYC).", "r²SCAN+U single point with independent-particle optics (48 atoms, 144 k-points, 439 bands, k·p interpolation between the k-points, spin-polarised): 12 min on 16 vCPUs (AMD EPYC).", "r²SCAN+U single point with independent-particle optics (48 atoms, 144 k-points, 1 k-point for the optics, 136 empty bands, spin-polarised): 19 min on 16 vCPUs (AMD EPYC).", "Together these used 10 vCPU-hours."]}}